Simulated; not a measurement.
{"formula": "CoCr(BO3)2", "space_group": "R-3", "property": "band gap and magnetic moments under pressure", "method": {"name": "r²SCAN+U (U = 2.3 eV on Co and 1 eV on Cr), from cells of slightly less and more volume with the shape and atoms relaxed, at 0 K", "program": "dft", "known_error": "In our tests of r²SCAN on nine mostly stiff crystals without moments, the gap's dE/d ln V was on average 1.0 eV from the measured one and its dE/dP 7 meV per GPa, though a soft crystal's error per GPa can be many times that, and those tests say nothing of a magnet's slopes."}, "notes": ["The remaining notes are on the crystal's structure and ground state.", "In our tests on oxides, the gap in r²SCAN with a U missed measured ones by 0.5 eV on average, and was about as often too wide as too narrow.", "r²SCAN+U can choose the wrong magnetic order, or give one to a crystal that really has none."], "caution": "Some of these results are doubtful; see the notes after them.", "values": {"gap_slope_with_pressure_meV_per_GPa": null, "gap_slope_with_log_volume_eV": null, "least_direct_gap_slope_with_log_volume_eV": null, "log_moment_slope_with_log_volume": null, "hydrostatic_bulk_modulus_GPa": 203}, "structure": {"cell": {"a": 4.525, "c": 14.041}, "sites": [["Co", "3a", 0, 0, 0], ["Cr", "3b", 0, 0, 0.5], ["B", "6c", 0, 0, 0.2535], ["O", "18f", 0.0059, 0.3067, 0.748]], "relaxed_in": "r²SCAN+U (U = 2.3 eV on Co and 1 eV on Cr)", "starting_structure": "a calculated one from the Open Quantum Materials Database"}, "ground_state": {"method": "r²SCAN+U", "program": "dft", "energy_above_hull_meV_per_atom": 30, "band_gap_eV": 2.13, "magnetic_order": "antiferromagnetic"}, "notes_on_the_results": {"notes": ["Those differ slightly, which adds to the error of any difference between the runs, and can by itself fail a check.", "With 2% less and more volume (steps of 0.02 in ln V), and the shape and atoms relaxed, in the same magnetic order, the pressure changes by +4.17 and −3.94 GPa, which is a bulk modulus of 203 GPa. Each 1% of volume changes a by 0.24% and c by 0.51%.", "The r²SCAN+U gap changes by +23 meV when squeezed and by −111 meV when stretched. Those make no single slope. The squeezed side alone gives a dE/d ln V of −1.16 eV and the stretched side −5.56, and neither counts as a result.", "The least direct gap changes by +14 meV when squeezed and by −125 meV when stretched. Those make no single slope. The squeezed side alone gives a dE/d ln V of −0.70 eV and the stretched side −6.26, and neither counts as a result.", "The integral of the spin density's size, which is 0.39 μB per atom, changes by −3.14% when squeezed and by +1.53% when stretched. Those make no single slope, as where the spin state changes. The squeezed side alone gives a d ln m/d ln V of 1.57 and the stretched side 0.76, and neither counts as a result.", "Its elastic constants didn't settle whether the structure is mechanically stable, and these results are for it with its symmetry kept."]}, "run_times": {"this_property": ["r²SCAN+U relaxation in a fixed cell, 10 runs (20 atoms, 224 k-points, spin-polarised): from 76 s (3 steps) to 4.0 min (6 steps) on 16 vCPUs (AMD EPYC), summing to 23 min.", "r²SCAN+U relaxation in a fixed cell, with its SCF unconverged (20 atoms, 224 k-points, spin-polarised, 2 steps): 8.2 min on 16 vCPUs (AMD EPYC).", "r²SCAN+U relaxation in a fixed cell (20 atoms, 224 k-points, spin-polarised, 8 steps): 26 min on 32 vCPUs (Intel Xeon).", "r²SCAN+U single point with band energies, 3 runs (20 atoms, 224 k-points, spin-polarised): from 41 s (bands at 89 k-points) to 2.1 min (bands at 88 k-points) on 16 vCPUs (AMD EPYC), summing to 3.5 min.", "Together these used 23 vCPU-hours."]}}